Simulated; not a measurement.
{"formula": "Sr2PtGa3", "space_group": "Pmm2", "property": "orbital make-up of the electronic states", "method": {"name": "r²SCAN, with Löwdin's projections of the states", "program": "our DFT code", "known_error": "In our tests on 61 crystals, our DFT code and VASP agreed within 0.05 eV on a centre and 1 point on a share nine times in ten, but another choice of orbitals often changes a share by 10 to 60% of itself, and typically moves a centre by 0.1 eV, or by 0.3 for an early metal's d and 0.7 for a metal's p."}, "notes": ["Our DFT code projects the states on free atoms' orbitals, made orthogonal by Löwdin's method, and our own script averages over energy, so counts and shares are approximate.", "A shell's centre is the mean energy of the middle 80% of its filled states, over all its element's atoms, and its marks are the means around their 10% and 90% points. Its count includes its share of the bonds, so a formally empty shell has one too.", "Energies are from the Fermi level, and states are counted down to −12 eV, or −17 for Ga 4s and Ga 4p. A shell may have gaps between its marks, so its centre is a mean and needn't be a level. Weight in a distant band can pull a mark far out, and the centre too.", "Densities of states are of both spins, and are converged to about 5%, except beside narrow peaks and in dips. Those at the Fermi level are averaged over about 0.1 eV, so beside a steep edge they take in its tail.", "The rest of the states lies in shells that aren't named, such as most elements' outer s, or in no orbital, as between the atoms. Most metals' empty p shells aren't projected on, so their neighbours' counts and shares take in part of that weight.", "The empty d shell of Sr is projected on for the shares, and not for the counts.", "The d shell of Sr is wide enough to take in part of the neighbours' states, so its weight at the Fermi level can be too high.", "These states are calculated without spin–orbit coupling, which would split Pt 5d."], "structure": {"cell": {"a": 4.526, "b": 4.335, "c": 7.609}, "sites": [["Sr", "1a", 0, 0, 0], ["Sr", "1b", 0, 0.5, 0.4815], ["Pt", "1c", 0.5, 0, 0.3219], ["Ga", "1c", 0.5, 0, 0.6535], ["Ga", "1d", 0.5, 0.5, 0.1584], ["Ga", "1d", 0.5, 0.5, 0.819]], "relaxed_in": "r²SCAN", "starting_structure": "a calculated one from the Alexandria database"}, "values": {"filled_shells": {"Pt 5d": {"electrons_per_atom": 9.2, "centre_eV": -3.09, "lower_mark_eV": -4.1, "upper_mark_eV": -2.1}, "Ga 4s": {"electrons_per_atom": 1.3, "centre_eV": -6.36, "lower_mark_eV": -8.3, "upper_mark_eV": -2.0}, "Ga 4p": {"electrons_per_atom": 2.5, "centre_eV": -2.2, "lower_mark_eV": -5.9, "upper_mark_eV": -0.3}}, "states_at_the_fermi_level_per_eV_per_atom": 0.54, "mean_states_per_eV_per_atom_in_ranges_from_the_fermi_level": {"−1.5 to 0 eV": 0.52, "−0.3 to 0 eV": 0.6, "0 to 0.3 eV": 0.55, "0 to 1.5 eV": 0.47}, "shares_at_the_fermi_level_percent": {"Ga 4p": 58, "Sr 4d": 23, "Pt 5d": 8, "Ga 4s": 4, "the rest": 6}, "states_at_the_fermi_level_per_eV_per_atom_of_its_element": {"Sr 4d": 0.38, "Pt 5d": 0.27, "Ga 4s": 0.04, "Ga 4p": 0.62}}, "ground_state": {"method": "r²SCAN", "program": "our DFT code", "energy_above_hull_meV_per_atom": 41, "magnetic_order": "none"}, "notes_on_the_results": {"notes": ["Within 1.5 eV of the Fermi level the density of states, per eV and atom and averaged over about 0.1 eV, is highest (0.65) at −0.30 eV. Within 1.5 eV of the Fermi level it is lowest (0.36) at the upper end of that range."]}, "run_times": {"this_property": ["Our DFT code, r²SCAN single point with density of states, 2 runs (6 atoms, 320 k-points, 2,025-point k-mesh for the density of states): 27 to 36 s each on 16 vCPUs (Intel Xeon).", "Of these, the runs added for the analysis of the shells (methods run: r²SCAN) used 7.2 vCPU-minutes.", "Of these, the runs added for the analysis of the Fermi level (methods run: r²SCAN) used 9.6 vCPU-minutes.", "A calculation may also rest on runs that weren't added for it."]}}